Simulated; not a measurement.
{"formula": "Eu2BN2Br", "space_group": "R-3m", "property": "electric field gradients and quadrupole couplings", "method": {"name": "r²SCAN", "program": "dft", "known_error": "In our tests on 74 crystals, none a known magnet or with a U, 83 quadrupole couplings lay typically 10% from the measured ones, but small ones can be far off, and in four salts with nearly degenerate d orbitals Fe's Mössbauer splittings were mostly 1.6 to 3 times too large."}, "notes": ["The gradients are for atoms at rest. Vzz is the tensor's principal value of largest size. A coupling is the size of eQVzz/h, for the isotope's tabulated quadrupole moment Q (Stone, IAEA, INDC(NDS)-0833, 2021).", "Spin–orbit coupling is left out, which can move the gradients at and beside Eu. In our tests it moved some heavy elements' by next to nothing, and Bi's in Bi₂Se₃ by over half.", "We haven't compared a gradient at Eu with measurement, so the known error doesn't cover it.", "The gradients are those of the magnetic state, whose order, uneven filling of the orbitals or slight distortion can give a site a gradient or an asymmetry that the structure's symmetry forbids. Where it makes a site's atoms differ, the largest is given. An NQR line leaves out the hyperfine field of that order, which would split it.", "The remaining notes are on the crystal's structure and ground state.", "r²SCAN can make the volume of a compound of divalent Eu 5% too small.", "r²SCAN puts europium's filled 4f states too high, so the real gap may be much wider than r²SCAN's.", "r²SCAN can choose the wrong magnetic order, or give one to a crystal that really has none."], "caution": "The crystal's structure or ground state is in some doubt; see the notes after the results.", "values": {"sites": {"Eu": {"Vzz_1e21_V_per_m2": 19.6, "asymmetry": 0.0, "isotope": "151Eu", "quadrupole_coupling_size_MHz": 427, "highest_NQR_line_MHz": 128}, "B": {"Vzz_1e21_V_per_m2": -3.52, "asymmetry": 0.0, "isotope": "11B", "quadrupole_coupling_size_MHz": 3.46, "highest_NQR_line_MHz": 1.73}, "N": {"Vzz_1e21_V_per_m2": -0.43, "asymmetry": 0.0, "isotope": "14N", "quadrupole_coupling_size_MHz": 0.212, "highest_NQR_line_MHz": 0.159}, "Br": {"Vzz_1e21_V_per_m2": 3.54, "asymmetry": 0.0, "Vzz_axis": "along c", "isotope": "79Br", "quadrupole_coupling_size_MHz": 26.4, "highest_NQR_line_MHz": 13.2}}}, "structure": {"cell": {"a": 4.025, "c": 26.604}, "sites": [["Eu", "6c", 0, 0, 0.2513], ["B", "3a", 0, 0, 0], ["N", "6c", 0, 0, 0.0505], ["Br", "3b", 0, 0, 0.5]], "relaxed_in": "r²SCAN", "starting_structure": "a calculated one from the Materials Project"}, "ground_state": {"method": "r²SCAN", "program": "dft", "energy_above_hull_meV_per_atom": 0, "magnetic_order": "ferromagnetic", "kind_of_order_is_decided_in_this_method": false}, "notes_on_the_results": {"notes": ["By Löwdin's projections, Br's p orbital along the axis of Vzz holds 1.75 electrons, and the two across it 1.80 each on average. These counts move charge from anions to cations, so they compare only between sites with like neighbours, and to about 0.03 electron. In our tests an imbalance of under 0.2 electron followed the gradient poorly.", "The remaining notes are on the crystal's structure and ground state.", "The magnetic order is undecided, since the lowest states are too close to rank with confidence.", "The gap depends on the order: in r²SCAN and on the same k-points, another state, with opposed spins and no net moment, has a gap that is 0.10 eV wider."]}, "run_times": {"this_property": ["r²SCAN single point with electric field gradients (6 atoms, 392 k-points, spin-polarised): 32 s on 4 vCPUs (AMD EPYC).", "r²SCAN single point (6 atoms, 392 k-points, spin-polarised): 37 s on 4 vCPUs (AMD EPYC).", "Together these used 4.6 vCPU-minutes."]}}